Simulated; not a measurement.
{"material": "amorphous Mg₀.₈Nd₀.₂O₁.₁ on GaN", "family": "amorphous insulators on GaN and silicon carbide", "design": {"channel": "GaN", "host": "Mg", "guest": "Nd", "share": 0.2, "nitrogen": 0}, "what": "one periodic stack of amorphous Mg₀.₈Nd₀.₂O₁.₁ and GaN(0001), with two interfaces", "formula": "Ga120Mg48Nd12H18N120O75", "method": "Quenched from the melt with the learned potential PET-MAD, and partly relaxed in r²SCAN (our DFT code) with the channel's inner planes held. The barriers use this stack's line-up, HSE06 edges for the channel, and dielectric-dependent PBE0 edges for the vibrating glass. The channel is two mirrored halves, whose backs are capped with hydrogen and face each other across a gap.", "check_against_measurements": {"summary": "Barriers for holes were compared with 18 photoemission values from three groups, mostly of simple oxides on GaN. A change of insulator within one group's values was 0.63 eV off, against 1.03 eV for predicting no change, but among the metal oxides alone it was hardly better than predicting no change. Barriers for electrons failed the same check (1.6 eV off, no better than no change), and oxynitrides, the interface's own dipole and the other properties are unchecked.", "properties": {"barrier for holes": {"bar": "missed, with an error in a change of 0.63 eV, where 0.5 was allowed and predicting no change gives 1.03", "least_change_taken_as_resolved": "0.65 eV"}}, "failed": {"barrier for electrons": "an error in a change of 1.63 eV, against a bar of 0.50 and 1.60 for predicting no change"}}, "known_limit": "Against 12 measured cases on GaN and SiC, ten of this method's conduction edges were within about 0.8 eV, as often high as low. MgO's was about 3 eV too low, and that of an oxide of Al and Ti 1.5 eV too high. So a change in the barrier for electrons between insulators was no better than predicting none. Where our DFT code holds a lanthanide's 4f shell in the core, it uses pslibrary's PAW files with an added f projector. That projector was set by agreement with VASP, so a repeat in VASP isn't wholly independent.", "caveats": ["The learned potential treated Nd as La. DFT has Nd with its 4f shell in the core, so the edges leave out any 4f levels.", "By our own rule, a cell is partly crystallised if its cations' strongest Bragg peak is over half a perfect crystal's. Glassy ones have 0.15 to 0.4 of it, and some lie between.", "The hybrid's gaps of these glasses can miss those of real films by about 2 eV either way. Silica's is 9.9 eV against a measured 8.9 (Afanas'ev and Stesmans, 2000), and MgO's barriers on GaN are 2.3 eV for holes and 0.1 for electrons, against a measured 1.2 and 2.8 (Supardan and colleagues, 2019)."], "why_null": "On GaN, this method put the conduction edge about 3 eV too low for MgO, and 1.5 eV too high for an oxide of Al and Ti, so it gives no barrier for electrons for insulators like those.", "against_photoemission": "This very pair wasn't compared. In the check's MgO on GaN, the insulator's conduction edge over the channel's valence edge is 2.91 eV below one group's measured value, and the barrier for holes is 1.12 eV above one group's measured value. This design may miss by another amount.", "quench_ps": 13.8, "partly_crystallised": false, "strongest_bragg_peak_of_the_cations": 0.309, "barriers_ev": {"electrons": null, "holes": 1.176}, "r2scan_gap_at_one_k_point_ev": 1.779, "largest_force_left_ev_angstrom": 0.051, "structure_from_learned_potential": {"lattice_angstrom": [[9.567, 5.524, 0.0], [-9.567, 5.524, 0.0], [0.0, 0.0, 46.841]], "sites_fractional": [["Ga", 0.0049, 0.5061, 0.5994], ["Ga", 0.1693, 0.8377, 0.601], ["Ga", 0.0039, 0.004, 0.599], ["Ga", 0.168, 0.3391, 0.5981], ["Ga", 0.337, 0.6713, 0.6], ["Ga", 0.3336, 0.1693, 0.5995], ["Ga", 0.5029, 0.5033, 0.5998], ["Ga", 0.6707, 0.8365, 0.599], ["Ga", 0.5019, 0.0025, 0.5965], ["Ga", 0.6676, 0.3361, 0.5985], ["Ga", 0.8353, 0.6669, 0.5991], ["Ga", 0.8363, 0.1736, 0.5972], ["N", 0.1712, 0.6731, 0.5861], ["N", 0.3327, 0.0026, 0.5854], ["N", 0.1685, 0.1709, 0.5854], ["N", 0.3371, 0.505, 0.5856], ["N", 0.5034, 0.8347, 0.585], ["N", 0.4999, 0.3355, 0.5856], ["N", 0.6696, 0.6688, 0.5856], ["N", 0.837, 0.004, 0.5854], ["N", 0.6681, 0.1706, 0.5842], ["N", 0.8361, 0.5019, 0.5853], ["N", 0.0023, 0.8356, 0.5861], ["N", 0.0032, 0.3401, 0.5845], ["Ga", 0.1675, 0.6678, 0.5441], ["Ga", 0.3324, 0.0, 0.5436], ["Ga", 0.167, 0.1672, 0.5436], ["Ga", 0.3342, 0.501, 0.5438], ["Ga", 0.5002, 0.8327, 0.5434], ["Ga", 0.4998, 0.3336, 0.5438], ["Ga", 0.667, 0.6667, 0.5437], ["Ga", 0.8338, 0.0002, 0.5435], ["Ga", 0.667, 0.1675, 0.5429], ["Ga", 0.8339, 0.5002, 0.5436], ["Ga", 0.0006, 0.8335, 0.544], ["Ga", 0.0007, 0.3347, 0.5432], ["N", 0.0, 0.5, 0.5299], ["N", 0.1667, 0.8333, 0.5299], ["N", 0.0, 0.0, 0.5299], ["N", 0.1667, 0.3333, 0.5299], ["N", 0.3333, 0.6667, 0.5299], ["N", 0.3333, 0.1667, 0.5299], ["N", 0.5, 0.5, 0.5299], ["N", 0.6667, 0.8333, 0.5299], ["N", 0.5, 0.0, 0.5299], ["N", 0.6667, 0.3333, 0.5299], ["N", 0.8333, 0.6667, 0.5299], ["N", 0.8333, 0.1667, 0.5299], ["Ga", 0.0, 0.5, 0.4881], ["Ga", 0.1667, 0.8333, 0.4881], ["Ga", 0.0, 0.0, 0.4881], ["Ga", 0.1667, 0.3333, 0.4881], ["Ga", 0.3333, 0.6667, 0.4881], ["Ga", 0.3333, 0.1667, 0.4881], ["Ga", 0.5, 0.5, 0.4881], ["Ga", 0.6667, 0.8333, 0.4881], ["Ga", 0.5, 0.0, 0.4881], ["Ga", 0.6667, 0.3333, 0.4881], ["Ga", 0.8333, 0.6667, 0.4881], ["Ga", 0.8333, 0.1667, 0.4881], ["N", 0.1667, 0.6667, 0.4744], ["N", 0.3333, 1.0, 0.4744], ["N", 0.1667, 0.1667, 0.4744], ["N", 0.3333, 0.5, 0.4744], ["N", 0.5, 0.8333, 0.4744], ["N", 0.5, 0.3333, 0.4744], ["N", 0.6667, 0.6667, 0.4744], ["N", 0.8333, 1.0, 0.4744], ["N", 0.6667, 0.1667, 0.4744], ["N", 0.8333, 0.5, 0.4744], ["N", 0.0, 0.8333, 0.4744], ["N", 1.0, 0.3333, 0.4744], ["Ga", 0.1667, 0.6667, 0.4327], ["Ga", 0.3333, 1.0, 0.4327], ["Ga", 0.1667, 0.1667, 0.4327], ["Ga", 0.3333, 0.5, 0.4327], ["Ga", 0.5, 0.8333, 0.4327], ["Ga", 0.5, 0.3333, 0.4327], ["Ga", 0.6667, 0.6667, 0.4327], ["Ga", 0.8333, 1.0, 0.4327], ["Ga", 0.6667, 0.1667, 0.4327], ["Ga", 0.8333, 0.5, 0.4327], ["Ga", 0.0, 0.8333, 0.4327], ["Ga", 1.0, 0.3333, 0.4327], ["N", 0.0, 0.5, 0.419], ["N", 0.1667, 0.8333, 0.419], ["N", 0.0, 0.0, 0.419], ["N", 0.1667, 0.3333, 0.419], ["N", 0.3333, 0.6667, 0.419], ["N", 0.3333, 0.1667, 0.419], ["N", 0.5, 0.5, 0.419], ["N", 0.6667, 0.8333, 0.419], ["N", 0.5, 0.0, 0.419], ["N", 0.6667, 0.3333, 0.419], ["N", 0.8333, 0.6667, 0.419], ["N", 0.8333, 0.1667, 0.419], ["Ga", 0.0, 0.5, 0.3772], ["Ga", 0.1667, 0.8333, 0.3772], ["Ga", 0.0, 0.0, 0.3772], ["Ga", 0.1667, 0.3333, 0.3772], ["Ga", 0.3333, 0.6667, 0.3772], ["Ga", 0.3333, 0.1667, 0.3772], ["Ga", 0.5, 0.5, 0.3772], ["Ga", 0.6667, 0.8333, 0.3772], ["Ga", 0.5, 0.0, 0.3772], ["Ga", 0.6667, 0.3333, 0.3772], ["Ga", 0.8333, 0.6667, 0.3772], ["Ga", 0.8333, 0.1667, 0.3772], ["N", 0.1667, 0.6667, 0.3635], ["N", 0.3333, 1.0, 0.3635], ["N", 0.1667, 0.1667, 0.3635], ["N", 0.3333, 0.5, 0.3635], ["N", 0.5, 0.8333, 0.3635], ["N", 0.5, 0.3333, 0.3635], ["N", 0.6667, 0.6667, 0.3635], ["N", 0.8333, 1.0, 0.3635], ["N", 0.6667, 0.1667, 0.3635], ["N", 0.8333, 0.5, 0.3635], ["N", 0.0, 0.8333, 0.3635], ["N", 1.0, 0.3333, 0.3635], ["H", 0.3333, 1.0, 0.3418], ["H", 0.1667, 0.1667, 0.3418], ["H", 0.3333, 0.5, 0.3418], ["H", 0.5, 0.8333, 0.3418], ["H", 0.6667, 0.6667, 0.3418], ["H", 0.6667, 0.1667, 0.3418], ["H", 0.8333, 0.5, 0.3418], ["H", 0.0, 0.8333, 0.3418], ["H", 1.0, 0.3333, 0.3418], ["Ga", 0.0026, 0.4954, 0.9975], ["Ga", 0.1647, 0.8273, 0.9993], ["Ga", 0.9933, 0.9966, 0.0004], ["Ga", 0.1749, 0.3351, 0.0005], ["Ga", 0.3327, 0.6637, 0.0011], ["Ga", 0.3309, 0.1613, 0.0096], ["Ga", 0.5064, 0.5011, 0.0026], ["Ga", 0.664, 0.8281, 0.9998], ["Ga", 0.4995, 0.9962, 0.0021], ["Ga", 0.6642, 0.3308, 0.0003], ["Ga", 0.8398, 0.6696, 0.9978], ["Ga", 0.8347, 0.1669, 0.0001], ["N", 0.1648, 0.6629, 0.0137], ["N", 0.3296, 0.9935, 0.0149], ["N", 0.1634, 0.1622, 0.0143], ["N", 0.3383, 0.5005, 0.0149], ["N", 0.4993, 0.8299, 0.0147], ["N", 0.4982, 0.3294, 0.0153], ["N", 0.6746, 0.6681, 0.0143], ["N", 0.8291, 0.9979, 0.0139], ["N", 0.6673, 0.1664, 0.014], ["N", 0.8349, 0.4981, 0.0121], ["N", 0.0027, 0.8346, 0.0132], ["N", 0.0041, 0.3311, 0.0132], ["Ga", 0.1659, 0.6656, 0.0552], ["Ga", 0.3325, 0.9964, 0.0569], ["Ga", 0.1637, 0.1662, 0.0566], ["Ga", 0.3339, 0.5004, 0.056], ["Ga", 0.5003, 0.8322, 0.0558], ["Ga", 0.5022, 0.335, 0.0571], ["Ga", 0.6692, 0.6682, 0.0555], ["Ga", 0.8321, 0.9996, 0.0554], ["Ga", 0.6674, 0.167, 0.0556], ["Ga", 0.8346, 0.5007, 0.0544], ["Ga", 0.0, 0.833, 0.055], ["Ga", 0.0002, 0.3336, 0.055], ["N", 0.0, 0.5, 0.0691], ["N", 0.1667, 0.8333, 0.0691], ["N", 0.0, 0.0, 0.0691], ["N", 0.1667, 0.3333, 0.0691], ["N", 0.3333, 0.6667, 0.0691], ["N", 0.3333, 0.1667, 0.0691], ["N", 0.5, 0.5, 0.0691], ["N", 0.6667, 0.8333, 0.0691], ["N", 0.5, 0.0, 0.0691], ["N", 0.6667, 0.3333, 0.0691], ["N", 0.8333, 0.6667, 0.0691], ["N", 0.8333, 0.1667, 0.0691], ["Ga", 0.0, 0.5, 0.1109], ["Ga", 0.1667, 0.8333, 0.1109], ["Ga", 0.0, 0.0, 0.1109], ["Ga", 0.1667, 0.3333, 0.1109], ["Ga", 0.3333, 0.6667, 0.1109], ["Ga", 0.3333, 0.1667, 0.1109], ["Ga", 0.5, 0.5, 0.1109], ["Ga", 0.6667, 0.8333, 0.1109], ["Ga", 0.5, 0.0, 0.1109], ["Ga", 0.6667, 0.3333, 0.1109], ["Ga", 0.8333, 0.6667, 0.1109], ["Ga", 0.8333, 0.1667, 0.1109], ["N", 0.1667, 0.6667, 0.1246], ["N", 0.3333, 1.0, 0.1246], ["N", 0.1667, 0.1667, 0.1246], ["N", 0.3333, 0.5, 0.1246], ["N", 0.5, 0.8333, 0.1246], ["N", 0.5, 0.3333, 0.1246], ["N", 0.6667, 0.6667, 0.1246], ["N", 0.8333, 1.0, 0.1246], ["N", 0.6667, 0.1667, 0.1246], ["N", 0.8333, 0.5, 0.1246], ["N", 0.0, 0.8333, 0.1246], ["N", 1.0, 0.3333, 0.1246], ["Ga", 0.1667, 0.6667, 0.1663], ["Ga", 0.3333, 1.0, 0.1663], ["Ga", 0.1667, 0.1667, 0.1663], ["Ga", 0.3333, 0.5, 0.1663], ["Ga", 0.5, 0.8333, 0.1663], ["Ga", 0.5, 0.3333, 0.1663], ["Ga", 0.6667, 0.6667, 0.1663], ["Ga", 0.8333, 1.0, 0.1663], ["Ga", 0.6667, 0.1667, 0.1663], ["Ga", 0.8333, 0.5, 0.1663], ["Ga", 0.0, 0.8333, 0.1663], ["Ga", 1.0, 0.3333, 0.1663], ["N", 0.0, 0.5, 0.18], ["N", 0.1667, 0.8333, 0.18], ["N", 0.0, 0.0, 0.18], ["N", 0.1667, 0.3333, 0.18], ["N", 0.3333, 0.6667, 0.18], ["N", 0.3333, 0.1667, 0.18], ["N", 0.5, 0.5, 0.18], ["N", 0.6667, 0.8333, 0.18], ["N", 0.5, 0.0, 0.18], ["N", 0.6667, 0.3333, 0.18], ["N", 0.8333, 0.6667, 0.18], ["N", 0.8333, 0.1667, 0.18], ["Ga", 0.0, 0.5, 0.2218], ["Ga", 0.1667, 0.8333, 0.2218], ["Ga", 0.0, 0.0, 0.2218], ["Ga", 0.1667, 0.3333, 0.2218], ["Ga", 0.3333, 0.6667, 0.2218], ["Ga", 0.3333, 0.1667, 0.2218], ["Ga", 0.5, 0.5, 0.2218], ["Ga", 0.6667, 0.8333, 0.2218], ["Ga", 0.5, 0.0, 0.2218], ["Ga", 0.6667, 0.3333, 0.2218], ["Ga", 0.8333, 0.6667, 0.2218], ["Ga", 0.8333, 0.1667, 0.2218], ["N", 0.1667, 0.6667, 0.2355], ["N", 0.3333, 1.0, 0.2355], ["N", 0.1667, 0.1667, 0.2355], ["N", 0.3333, 0.5, 0.2355], ["N", 0.5, 0.8333, 0.2355], ["N", 0.5, 0.3333, 0.2355], ["N", 0.6667, 0.6667, 0.2355], ["N", 0.8333, 1.0, 0.2355], ["N", 0.6667, 0.1667, 0.2355], ["N", 0.8333, 0.5, 0.2355], ["N", 0.0, 0.8333, 0.2355], ["N", 1.0, 0.3333, 0.2355], ["H", 0.3333, 1.0, 0.2572], ["H", 0.1667, 0.1667, 0.2572], ["H", 0.3333, 0.5, 0.2572], ["H", 0.5, 0.8333, 0.2572], ["H", 0.6667, 0.6667, 0.2572], ["H", 0.6667, 0.1667, 0.2572], ["H", 0.8333, 0.5, 0.2572], ["H", 0.0, 0.8333, 0.2572], ["H", 1.0, 0.3333, 0.2572], ["Mg", 0.0718, 0.1811, 0.9399], ["Mg", 0.4931, 0.3275, 0.6585], ["O", 0.6521, 0.8154, 0.9605], ["Nd", 0.7112, 0.1458, 0.7745], ["Mg", 0.2129, 0.8527, 0.7171], ["Mg", 0.8906, 0.3272, 0.9282], ["Mg", 0.347, 0.8109, 0.7701], ["Mg", 0.08, 0.9189, 0.9408], ["O", 0.9153, 0.3758, 0.7749], ["Mg", 0.5853, 0.7073, 0.8224], ["Mg", 0.8517, 0.6707, 0.7071], ["O", 0.2606, 0.9364, 0.8588], ["Mg", 0.2681, 0.5757, 0.8326], ["Mg", 0.9983, 0.3449, 0.6577], ["Nd", 0.4927, 0.1732, 0.8345], ["O", 0.1257, 0.3656, 0.7421], ["O", 0.5372, 0.5056, 0.9643], ["O", 0.0103, 0.0094, 0.6393], ["O", 0.504, 0.0028, 0.6355], ["O", 0.4461, 0.714, 0.8515], ["O", 0.8397, 0.6201, 0.7469], ["Mg", 0.6643, 0.1645, 0.6538], ["Mg", 0.3701, 0.6784, 0.8907], ["Mg", 0.7109, 0.8722, 0.6994], ["Mg", 0.172, 0.6773, 0.6614], ["O", 0.6719, 0.4936, 0.691], ["O", 0.36, 0.9438, 0.8037], ["O", 0.6791, 0.8413, 0.6388], ["Mg", 0.4954, 0.6424, 0.9471], ["O", 0.691, 0.1987, 0.7296], ["Mg", 0.5192, 0.0277, 0.7092], ["O", 0.8366, 0.6602, 0.639], ["Mg", 0.6397, 0.1516, 0.9488], ["O", 0.06, 0.8955, 0.801], ["Nd", 0.6731, 0.495, 0.7834], ["O", 0.1702, 0.8465, 0.6415], ["O", 0.8701, 0.6774, 0.9585], ["O", 0.3297, 0.2339, 0.8441], ["Mg", 0.1792, 0.8386, 0.822], ["O", 0.7438, 0.9796, 0.7359], ["Mg", 0.6762, 0.6713, 0.6576], ["O", 0.511, 0.1672, 0.6827], ["O", 0.3533, 0.8485, 0.688], ["O", 0.6638, 0.3795, 0.8565], ["O", 0.5058, 0.5054, 0.6397], ["Mg", 0.0406, 0.5516, 0.7965], ["Mg", 0.202, 0.7884, 0.8868], ["O", 0.3847, 0.5377, 0.9139], ["O", 0.5282, 0.8248, 0.7961], ["Mg", 0.5041, 0.4957, 0.7079], ["O", 0.0405, 0.8004, 0.9049], ["Mg", 0.7943, 0.9832, 0.9442], ["O", 0.4846, 0.5, 0.8158], ["Mg", 0.3335, 0.5018, 0.6562], ["O", 0.8884, 0.6003, 0.8136], ["Mg", 0.3557, 0.0114, 0.6559], ["O", 0.7129, 0.6904, 0.8543], ["O", 0.8384, 0.1837, 0.6363], ["Mg", 0.6597, 0.3349, 0.8973], ["O", 0.1915, 0.5219, 0.6893], ["O", 0.4939, 0.5005, 0.75], ["Nd", 0.8254, 0.0985, 0.8592], ["O", 0.8378, 0.8142, 0.6854], ["O", 0.3882, 0.8549, 0.9059], ["Mg", 0.8224, 0.1573, 0.7065], ["Nd", 0.17, 0.0674, 0.8741], ["O", 0.0404, 0.6953, 0.6953], ["O", 0.3258, 0.1655, 0.6397], ["O", 0.2507, 0.422, 0.8565], ["Mg", 0.0047, 0.7752, 0.7655], ["O", 0.6169, 0.4981, 0.9094], ["O", 0.0207, 0.4875, 0.9586], ["O", 0.5887, 0.0382, 0.8535], ["Mg", 0.0055, 0.043, 0.8068], ["Mg", 0.3444, 0.8324, 0.946], ["O", 0.4552, 0.1933, 0.8976], ["Nd", 0.6169, 0.7651, 0.7576], ["O", 0.0499, 0.3088, 0.9163], ["Mg", 0.8736, 0.7732, 0.8239], ["O", 0.1582, 0.5972, 0.8993], ["Mg", 0.1658, 0.3332, 0.7043], ["O", 0.9556, 0.9681, 0.8478], ["Mg", 0.1926, 0.4875, 0.9385], ["Mg", 0.9887, 0.8324, 0.6566], ["Nd", 0.0163, 0.5019, 0.7291], ["Mg", 0.009, 0.6345, 0.9348], ["Mg", 0.514, 0.8513, 0.655], ["O", 0.8287, 0.9686, 0.9043], ["Nd", 0.9063, 0.5163, 0.8588], ["Mg", 0.3097, 0.4915, 0.7611], ["O", 0.3355, 0.3542, 0.6858], ["O", 0.9365, 0.3334, 0.8604], ["Nd", 0.8057, 0.7603, 0.8972], ["O", 0.6732, 0.0117, 0.6814], ["O", 0.9749, 0.0007, 0.9611], ["O", 0.3747, 0.6804, 0.7459], ["O", 0.2055, 0.4714, 0.7977], ["Mg", 0.1112, 0.41, 0.8816], ["O", 0.3359, 0.6612, 0.9616], ["O", 0.5368, 0.6869, 0.6934], ["Mg", 0.5125, 0.0435, 0.8925], ["O", 0.1246, 0.9348, 0.7401], ["Nd", 0.2856, 0.0776, 0.7691], ["O", 0.1417, 0.6517, 0.8344], ["O", 0.1706, 0.2008, 0.7899], ["O", 0.0111, 0.5156, 0.6391], ["O", 0.1658, 0.3465, 0.6376], ["Mg", 0.0469, 0.2936, 0.7814], ["Mg", 0.8347, 0.491, 0.6558], ["O", 0.2138, 0.3369, 0.9625], ["O", 0.7378, 0.7436, 0.7948], ["Mg", 0.4629, 0.8777, 0.8299], ["Nd", 0.4026, 0.3154, 0.9332], ["O", 0.8541, 0.3565, 0.6868], ["O", 0.3918, 0.9656, 0.7425], ["O", 0.9969, 0.1892, 0.6844], ["O", 0.1306, 0.6924, 0.7659], ["O", 0.8197, 0.1613, 0.9604], ["O", 0.6982, 0.1802, 0.9095], ["O", 0.4818, 0.9981, 0.9638], ["O", 0.8478, 0.4771, 0.9136], ["O", 0.6364, 0.3179, 0.9612], ["Mg", 0.1682, 0.1877, 0.6553], ["Mg", 0.672, 0.3215, 0.7028], ["Nd", 0.4892, 0.4701, 0.8652], ["Mg", 0.3631, 0.6856, 0.705], ["O", 0.6652, 0.3352, 0.6381], ["Mg", 0.8505, 0.0277, 0.6535], ["Mg", 0.2795, 0.3477, 0.8178], ["O", 0.8854, 0.1294, 0.8053], ["O", 0.1872, 0.1102, 0.9237], ["Mg", 0.7165, 0.5055, 0.9444], ["O", 0.5712, 0.2474, 0.7892], ["O", 0.3444, 0.6772, 0.64], ["O", 0.1682, 0.822, 0.9595]]}, "structure_after_r2scan": {"lattice_angstrom": [[9.567, 5.524, 0.0], [-9.567, 5.524, 0.0], [0.0, 0.0, 46.841]], "sites_fractional": [["Ga", 0.0032, 0.5042, 0.5993], ["Ga", 0.168, 0.8363, 0.6008], ["Ga", 0.0027, 0.0023, 0.5992], ["Ga", 0.1669, 0.3376, 0.5981], ["Ga", 0.3358, 0.6699, 0.5998], ["Ga", 0.333, 0.1678, 0.5995], ["Ga", 0.5016, 0.5017, 0.5995], ["Ga", 0.6697, 0.835, 0.5988], ["Ga", 0.5013, 0.0012, 0.5966], ["Ga", 0.6669, 0.3346, 0.5984], ["Ga", 0.8341, 0.6652, 0.5989], ["Ga", 0.8352, 0.1722, 0.5972], ["N", 0.1699, 0.6716, 0.586], ["N", 0.3322, 0.0014, 0.5854], ["N", 0.1676, 0.1694, 0.5855], ["N", 0.3359, 0.5036, 0.5855], ["N", 0.5025, 0.8336, 0.5849], ["N", 0.4993, 0.3341, 0.5855], ["N", 0.6686, 0.6674, 0.5854], ["N", 0.8364, 0.003, 0.5853], ["N", 0.6672, 0.1691, 0.5841], ["N", 0.8351, 0.5005, 0.585], ["N", 0.0013, 0.8346, 0.586], ["N", 0.0023, 0.3387, 0.5844], ["Ga", 0.1673, 0.6677, 0.5442], ["Ga", 0.3324, 1.0, 0.5438], ["Ga", 0.1669, 0.167, 0.5438], ["Ga", 0.334, 0.5009, 0.5439], ["Ga", 0.5002, 0.8327, 0.5435], ["Ga", 0.4997, 0.3334, 0.5439], ["Ga", 0.6669, 0.6666, 0.5438], ["Ga", 0.8338, 0.0001, 0.5437], ["Ga", 0.6668, 0.1673, 0.5431], ["Ga", 0.8338, 0.5, 0.5437], ["Ga", 0.0004, 0.8334, 0.5441], ["Ga", 0.0006, 0.3346, 0.5433], ["N", 0.0, 0.5, 0.5299], ["N", 0.1667, 0.8333, 0.5299], ["N", 0.0, 0.0, 0.5299], ["N", 0.1667, 0.3333, 0.5299], ["N", 0.3333, 0.6667, 0.5299], ["N", 0.3333, 0.1667, 0.5299], ["N", 0.5, 0.5, 0.5299], ["N", 0.6667, 0.8333, 0.5299], ["N", 0.5, 0.0, 0.5299], ["N", 0.6667, 0.3333, 0.5299], ["N", 0.8333, 0.6667, 0.5299], ["N", 0.8333, 0.1667, 0.5299], ["Ga", 0.0, 0.5, 0.4881], ["Ga", 0.1667, 0.8333, 0.4881], ["Ga", 0.0, 0.0, 0.4881], ["Ga", 0.1667, 0.3333, 0.4881], ["Ga", 0.3333, 0.6667, 0.4881], ["Ga", 0.3333, 0.1667, 0.4881], ["Ga", 0.5, 0.5, 0.4881], ["Ga", 0.6667, 0.8333, 0.4881], ["Ga", 0.5, 0.0, 0.4881], ["Ga", 0.6667, 0.3333, 0.4881], ["Ga", 0.8333, 0.6667, 0.4881], ["Ga", 0.8333, 0.1667, 0.4881], ["N", 0.1667, 0.6667, 0.4744], ["N", 0.3333, 1.0, 0.4744], ["N", 0.1667, 0.1667, 0.4744], ["N", 0.3333, 0.5, 0.4744], ["N", 0.5, 0.8333, 0.4744], ["N", 0.5, 0.3333, 0.4744], ["N", 0.6667, 0.6667, 0.4744], ["N", 0.8333, 1.0, 0.4744], ["N", 0.6667, 0.1667, 0.4744], ["N", 0.8333, 0.5, 0.4744], ["N", 0.0, 0.8333, 0.4744], ["N", 1.0, 0.3333, 0.4744], ["Ga", 0.1667, 0.6667, 0.4327], ["Ga", 0.3333, 1.0, 0.4327], ["Ga", 0.1667, 0.1667, 0.4327], ["Ga", 0.3333, 0.5, 0.4327], ["Ga", 0.5, 0.8333, 0.4327], ["Ga", 0.5, 0.3333, 0.4327], ["Ga", 0.6667, 0.6667, 0.4327], ["Ga", 0.8333, 1.0, 0.4327], ["Ga", 0.6667, 0.1667, 0.4327], ["Ga", 0.8333, 0.5, 0.4327], ["Ga", 0.0, 0.8333, 0.4327], ["Ga", 1.0, 0.3333, 0.4327], ["N", 0.0, 0.5, 0.419], ["N", 0.1667, 0.8333, 0.419], ["N", 0.0, 0.0, 0.419], ["N", 0.1667, 0.3333, 0.419], ["N", 0.3333, 0.6667, 0.419], ["N", 0.3333, 0.1667, 0.419], ["N", 0.5, 0.5, 0.419], ["N", 0.6667, 0.8333, 0.419], ["N", 0.5, 0.0, 0.419], ["N", 0.6667, 0.3333, 0.419], ["N", 0.8333, 0.6667, 0.419], ["N", 0.8333, 0.1667, 0.419], ["Ga", 0.0, 0.5, 0.3772], ["Ga", 0.1667, 0.8333, 0.3772], ["Ga", 0.0, 0.0, 0.3772], ["Ga", 0.1667, 0.3333, 0.3772], ["Ga", 0.3333, 0.6667, 0.3772], ["Ga", 0.3333, 0.1667, 0.3772], ["Ga", 0.5, 0.5, 0.3772], ["Ga", 0.6667, 0.8333, 0.3772], ["Ga", 0.5, 0.0, 0.3772], ["Ga", 0.6667, 0.3333, 0.3772], ["Ga", 0.8333, 0.6667, 0.3772], ["Ga", 0.8333, 0.1667, 0.3772], ["N", 0.1667, 0.6667, 0.3635], ["N", 0.3333, 1.0, 0.3635], ["N", 0.1667, 0.1667, 0.3635], ["N", 0.3333, 0.5, 0.3635], ["N", 0.5, 0.8333, 0.3635], ["N", 0.5, 0.3333, 0.3635], ["N", 0.6667, 0.6667, 0.3635], ["N", 0.8333, 1.0, 0.3635], ["N", 0.6667, 0.1667, 0.3635], ["N", 0.8333, 0.5, 0.3635], ["N", 0.0, 0.8333, 0.3635], ["N", 1.0, 0.3333, 0.3635], ["H", 0.3333, 1.0, 0.3418], ["H", 0.1667, 0.1667, 0.3418], ["H", 0.3333, 0.5, 0.3418], ["H", 0.5, 0.8333, 0.3418], ["H", 0.6667, 0.6667, 0.3418], ["H", 0.6667, 0.1667, 0.3418], ["H", 0.8333, 0.5, 0.3418], ["H", 0.0, 0.8333, 0.3418], ["H", 1.0, 0.3333, 0.3418], ["Ga", 0.9999, 0.496, 0.9967], ["Ga", 0.1622, 0.8285, 0.9986], ["Ga", 0.9905, 0.9961, 0.9996], ["Ga", 0.1729, 0.3356, 0.9998], ["Ga", 0.3301, 0.6641, 0.0005], ["Ga", 0.3304, 0.1623, 0.0088], ["Ga", 0.5031, 0.5001, 0.0017], ["Ga", 0.6611, 0.8278, 0.9999], ["Ga", 0.4978, 0.9963, 0.0019], ["Ga", 0.6644, 0.3322, 0.9997], ["Ga", 0.837, 0.669, 0.9975], ["Ga", 0.8325, 0.1661, 0.9991], ["N", 0.1624, 0.6635, 0.0132], ["N", 0.328, 0.9941, 0.0146], ["N", 0.1619, 0.1624, 0.0137], ["N", 0.3361, 0.5008, 0.0145], ["N", 0.4966, 0.8295, 0.0147], ["N", 0.4981, 0.3304, 0.0149], ["N", 0.6715, 0.6668, 0.014], ["N", 0.8274, 0.9979, 0.0137], ["N", 0.6662, 0.1668, 0.0137], ["N", 0.8341, 0.4991, 0.0122], ["N", 0.0001, 0.8346, 0.0129], ["N", 0.002, 0.3315, 0.0125], ["Ga", 0.1655, 0.6656, 0.0548], ["Ga", 0.3323, 0.9966, 0.0565], ["Ga", 0.1634, 0.1662, 0.0561], ["Ga", 0.3337, 0.5006, 0.0557], ["Ga", 0.4998, 0.8321, 0.0557], ["Ga", 0.5021, 0.3351, 0.0567], ["Ga", 0.6688, 0.6678, 0.0552], ["Ga", 0.8318, 0.9998, 0.0551], ["Ga", 0.6675, 0.1672, 0.0552], ["Ga", 0.8346, 0.5009, 0.0542], ["Ga", 0.9997, 0.833, 0.0547], ["Ga", 0.9998, 0.3337, 0.0545], ["N", 0.0, 0.5, 0.0691], ["N", 0.1667, 0.8333, 0.0691], ["N", 0.0, 0.0, 0.0691], ["N", 0.1667, 0.3333, 0.0691], ["N", 0.3333, 0.6667, 0.0691], ["N", 0.3333, 0.1667, 0.0691], ["N", 0.5, 0.5, 0.0691], ["N", 0.6667, 0.8333, 0.0691], ["N", 0.5, 0.0, 0.0691], ["N", 0.6667, 0.3333, 0.0691], ["N", 0.8333, 0.6667, 0.0691], ["N", 0.8333, 0.1667, 0.0691], ["Ga", 0.0, 0.5, 0.1109], ["Ga", 0.1667, 0.8333, 0.1109], ["Ga", 0.0, 0.0, 0.1109], ["Ga", 0.1667, 0.3333, 0.1109], ["Ga", 0.3333, 0.6667, 0.1109], ["Ga", 0.3333, 0.1667, 0.1109], ["Ga", 0.5, 0.5, 0.1109], ["Ga", 0.6667, 0.8333, 0.1109], ["Ga", 0.5, 0.0, 0.1109], ["Ga", 0.6667, 0.3333, 0.1109], ["Ga", 0.8333, 0.6667, 0.1109], ["Ga", 0.8333, 0.1667, 0.1109], ["N", 0.1667, 0.6667, 0.1246], ["N", 0.3333, 1.0, 0.1246], ["N", 0.1667, 0.1667, 0.1246], ["N", 0.3333, 0.5, 0.1246], ["N", 0.5, 0.8333, 0.1246], ["N", 0.5, 0.3333, 0.1246], ["N", 0.6667, 0.6667, 0.1246], ["N", 0.8333, 1.0, 0.1246], ["N", 0.6667, 0.1667, 0.1246], ["N", 0.8333, 0.5, 0.1246], ["N", 0.0, 0.8333, 0.1246], ["N", 1.0, 0.3333, 0.1246], ["Ga", 0.1667, 0.6667, 0.1663], ["Ga", 0.3333, 1.0, 0.1663], ["Ga", 0.1667, 0.1667, 0.1663], ["Ga", 0.3333, 0.5, 0.1663], ["Ga", 0.5, 0.8333, 0.1663], ["Ga", 0.5, 0.3333, 0.1663], ["Ga", 0.6667, 0.6667, 0.1663], ["Ga", 0.8333, 1.0, 0.1663], ["Ga", 0.6667, 0.1667, 0.1663], ["Ga", 0.8333, 0.5, 0.1663], ["Ga", 0.0, 0.8333, 0.1663], ["Ga", 1.0, 0.3333, 0.1663], ["N", 0.0, 0.5, 0.18], ["N", 0.1667, 0.8333, 0.18], ["N", 0.0, 0.0, 0.18], ["N", 0.1667, 0.3333, 0.18], ["N", 0.3333, 0.6667, 0.18], ["N", 0.3333, 0.1667, 0.18], ["N", 0.5, 0.5, 0.18], ["N", 0.6667, 0.8333, 0.18], ["N", 0.5, 0.0, 0.18], ["N", 0.6667, 0.3333, 0.18], ["N", 0.8333, 0.6667, 0.18], ["N", 0.8333, 0.1667, 0.18], ["Ga", 0.0, 0.5, 0.2218], ["Ga", 0.1667, 0.8333, 0.2218], ["Ga", 0.0, 0.0, 0.2218], ["Ga", 0.1667, 0.3333, 0.2218], ["Ga", 0.3333, 0.6667, 0.2218], ["Ga", 0.3333, 0.1667, 0.2218], ["Ga", 0.5, 0.5, 0.2218], ["Ga", 0.6667, 0.8333, 0.2218], ["Ga", 0.5, 0.0, 0.2218], ["Ga", 0.6667, 0.3333, 0.2218], ["Ga", 0.8333, 0.6667, 0.2218], ["Ga", 0.8333, 0.1667, 0.2218], ["N", 0.1667, 0.6667, 0.2355], ["N", 0.3333, 1.0, 0.2355], ["N", 0.1667, 0.1667, 0.2355], ["N", 0.3333, 0.5, 0.2355], ["N", 0.5, 0.8333, 0.2355], ["N", 0.5, 0.3333, 0.2355], ["N", 0.6667, 0.6667, 0.2355], ["N", 0.8333, 1.0, 0.2355], ["N", 0.6667, 0.1667, 0.2355], ["N", 0.8333, 0.5, 0.2355], ["N", 0.0, 0.8333, 0.2355], ["N", 1.0, 0.3333, 0.2355], ["H", 0.3333, 1.0, 0.2572], ["H", 0.1667, 0.1667, 0.2572], ["H", 0.3333, 0.5, 0.2572], ["H", 0.5, 0.8333, 0.2572], ["H", 0.6667, 0.6667, 0.2572], ["H", 0.6667, 0.1667, 0.2572], ["H", 0.8333, 0.5, 0.2572], ["H", 0.0, 0.8333, 0.2572], ["H", 1.0, 0.3333, 0.2572], ["Mg", 0.0601, 0.1811, 0.9397], ["Mg", 0.4941, 0.3258, 0.6587], ["O", 0.6432, 0.8126, 0.961], ["Nd", 0.7094, 0.14, 0.7747], ["Mg", 0.1945, 0.8376, 0.7177], ["Mg", 0.8812, 0.3303, 0.9266], ["Mg", 0.3385, 0.8049, 0.7693], ["Mg", 0.0805, 0.9268, 0.9392], ["O", 0.9107, 0.3569, 0.7732], ["Mg", 0.5828, 0.6998, 0.821], ["Mg", 0.8477, 0.663, 0.7075], ["O", 0.2604, 0.9286, 0.8589], ["Mg", 0.2583, 0.5604, 0.8326], ["Mg", 0.9957, 0.3428, 0.658], ["Nd", 0.4912, 0.1639, 0.8327], ["O", 0.127, 0.3668, 0.7415], ["O", 0.5254, 0.5011, 0.9631], ["O", 0.0074, 0.006, 0.6394], ["O", 0.5024, 0.0002, 0.6356], ["O", 0.438, 0.7014, 0.8501], ["O", 0.8318, 0.5821, 0.7451], ["Mg", 0.6626, 0.1623, 0.6546], ["Mg", 0.3658, 0.6741, 0.8897], ["Mg", 0.7054, 0.8655, 0.6995], ["Mg", 0.1677, 0.6736, 0.6613], ["O", 0.6648, 0.4874, 0.6895], ["O", 0.3494, 0.9301, 0.8033], ["O", 0.6775, 0.8381, 0.6383], ["Mg", 0.4882, 0.6431, 0.9466], ["O", 0.6822, 0.1869, 0.7296], ["Mg", 0.5069, 0.0235, 0.7102], ["O", 0.8341, 0.6573, 0.6384], ["Mg", 0.6357, 0.1516, 0.9486], ["O", 0.0525, 0.8801, 0.8017], ["Nd", 0.6606, 0.4817, 0.7821], ["O", 0.1676, 0.8437, 0.641], ["O", 0.8596, 0.6721, 0.9582], ["O", 0.3278, 0.2219, 0.84], ["Mg", 0.1729, 0.8256, 0.8232], ["O", 0.7385, 0.9712, 0.7358], ["Mg", 0.673, 0.667, 0.6573], ["O", 0.509, 0.1649, 0.6828], ["O", 0.3463, 0.8443, 0.6877], ["O", 0.6562, 0.3719, 0.8544], ["O", 0.5029, 0.5023, 0.6391], ["Mg", 0.034, 0.5345, 0.7953], ["Mg", 0.1957, 0.7831, 0.8875], ["O", 0.3725, 0.5309, 0.9138], ["O", 0.5323, 0.8255, 0.7958], ["Mg", 0.5013, 0.4944, 0.7073], ["O", 0.0362, 0.8017, 0.9044], ["Mg", 0.7834, 0.9752, 0.9428], ["O", 0.4811, 0.4921, 0.8132], ["Mg", 0.3319, 0.5005, 0.6561], ["O", 0.8797, 0.5835, 0.8108], ["Mg", 0.3529, 0.007, 0.6564], ["O", 0.7079, 0.6802, 0.8518], ["O", 0.8365, 0.1818, 0.6362], ["Mg", 0.6499, 0.3375, 0.8963], ["O", 0.1854, 0.5188, 0.6888], ["O", 0.4987, 0.5059, 0.7491], ["Nd", 0.8169, 0.0855, 0.8579], ["O", 0.8305, 0.8048, 0.6856], ["O", 0.3838, 0.8514, 0.9056], ["Mg", 0.8163, 0.1485, 0.7074], ["Nd", 0.1794, 0.0684, 0.8729], ["O", 0.0311, 0.6859, 0.6936], ["O", 0.3253, 0.1637, 0.6395], ["O", 0.2478, 0.4051, 0.8558], ["Mg", 0.9828, 0.7444, 0.7669], ["O", 0.612, 0.5047, 0.9074], ["O", 0.0122, 0.4898, 0.9574], ["O", 0.5836, 0.0311, 0.8526], ["Mg", 0.9963, 0.0301, 0.808], ["Mg", 0.3397, 0.8328, 0.9458], ["O", 0.4419, 0.2026, 0.8948], ["Nd", 0.6122, 0.7624, 0.7578], ["O", 0.0388, 0.3073, 0.9158], ["Mg", 0.8651, 0.7525, 0.8225], ["O", 0.1547, 0.5903, 0.8963], ["Mg", 0.1625, 0.3319, 0.7039], ["O", 0.9569, 0.9652, 0.8496], ["Mg", 0.1814, 0.4879, 0.9375], ["Mg", 0.9858, 0.827, 0.6571], ["Nd", 0.0049, 0.4902, 0.7284], ["Mg", 0.9939, 0.6351, 0.9347], ["Mg", 0.512, 0.8474, 0.6553], ["O", 0.7971, 0.9483, 0.9025], ["Nd", 0.9004, 0.4998, 0.8573], ["Mg", 0.3083, 0.4924, 0.7607], ["O", 0.3318, 0.3515, 0.6856], ["O", 0.9327, 0.3203, 0.8584], ["Nd", 0.8053, 0.7564, 0.894], ["O", 0.6727, 0.0069, 0.6809], ["O", 0.969, 0.9984, 0.9602], ["O", 0.3769, 0.6817, 0.7456], ["O", 0.2001, 0.4595, 0.7972], ["Mg", 0.1063, 0.3987, 0.8804], ["O", 0.3279, 0.6599, 0.961], ["O", 0.5289, 0.6826, 0.692], ["Mg", 0.5046, 0.0417, 0.8915], ["O", 0.092, 0.905, 0.7407], ["Nd", 0.2539, 0.0451, 0.7705], ["O", 0.1298, 0.6351, 0.8331], ["O", 0.1573, 0.184, 0.7885], ["O", 0.0071, 0.5116, 0.6387], ["O", 0.1641, 0.3437, 0.6374], ["Mg", 0.0435, 0.281, 0.7798], ["Mg", 0.8322, 0.4888, 0.6564], ["O", 0.2058, 0.337, 0.9615], ["O", 0.737, 0.73, 0.7923], ["Mg", 0.4579, 0.8682, 0.8295], ["Nd", 0.3852, 0.3306, 0.9294], ["O", 0.8492, 0.3525, 0.6873], ["O", 0.37, 0.9567, 0.7418], ["O", 0.9935, 0.1858, 0.6844], ["O", 0.122, 0.6755, 0.7638], ["O", 0.8156, 0.1574, 0.9594], ["O", 0.6855, 0.1833, 0.909], ["O", 0.4803, 0.9958, 0.9637], ["O", 0.846, 0.4828, 0.9095], ["O", 0.6436, 0.3232, 0.9605], ["Mg", 0.1673, 0.1856, 0.6557], ["Mg", 0.6685, 0.3183, 0.7042], ["Nd", 0.4894, 0.4578, 0.8617], ["Mg", 0.3569, 0.6821, 0.705], ["O", 0.6646, 0.3325, 0.6377], ["Mg", 0.8475, 0.0258, 0.654], ["Mg", 0.2739, 0.3349, 0.8158], ["O", 0.8724, 0.1112, 0.8061], ["O", 0.1769, 0.1161, 0.9212], ["Mg", 0.6992, 0.5069, 0.9441], ["O", 0.5723, 0.2395, 0.7887], ["O", 0.3419, 0.6747, 0.6395], ["O", 0.1641, 0.8268, 0.9588]]}, "definitions": "The barrier for holes is the channel's valence edge less the insulator's, and that for electrons is the insulator's conduction edge less the channel's. By our own rule, the glass's valence edge passes over one filled level for every 20 anions, which in oxides usually puts it 0.2 to 0.7 eV under the highest, and with nitrogen can put it further. Its conduction edge passes over up to as many empty levels that are spread over fewer than ten atoms.", "run_times": ["r²SCAN and HSE06 on the channel's crystal in our DFT code (4 atoms): 11 s on 16 vCPUs (Intel Xeon).", "melt, quench and vibrations of the glass with PET-MAD, 6 runs (126 atoms): 2,586 to 3,061 s each on 4 vCPUs (AMD EPYC).", "r²SCAN relaxation of the glass in our DFT code, 6 runs (126 atoms): 118 to 537 s each on 16 vCPUs (AMD EPYC, Intel Xeon).", "levels of the glass in our DFT code, once with HSE06 and twice with dielectric-dependent PBE0, 6 runs (126 atoms): 333 to 636 s each on 16 vCPUs (AMD EPYC, Intel Xeon).", "melt and quench of the insulator on the channel with PET-MAD, 10 runs (303 atoms): 688 to 2,067 s each on 16 vCPUs (AMD EPYC, Intel Xeon).", "r²SCAN relaxation of the stack in our DFT code, 10 runs (393 atoms): 474 to 1,076 s each on 16 vCPUs (AMD EPYC, Intel Xeon)."]}